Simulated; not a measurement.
{"formula": "Hf9W4Se", "space_group": "P6_3/mmc", "property": "Bader charges", "method": {"name": "r²SCAN, with Bader's analysis of the density", "program": "our DFT code", "known_error": "In our tests on over 100 crystals, our DFT code's and VASP's mean charges of an element differed by 0.01 e in the median, and by about 0.3 e at most, in perchlorates, where our DFT code's match a calculation with all the electrons."}, "notes": ["Sites are numbered by element in the order of the structure's list, and are given only where an element's atoms differ by 0.05 e or more.", "A Bader charge is not an oxidation state: in a salt it's usually smaller, and in an alloy it also counts how the atoms share the space.", "Our own script averages the atoms' charges, and gives any maximum of the density on a bond between two like atoms of a non-metal or metalloid to those atoms.", "Electrons between the atoms, as in an electride, count as an atom's unless the density has a maximum there.", "The values leave out spin–orbit coupling."], "values": {"mean_charges_e": {"Hf": 0.87, "W": -1.54, "Se": -1.68}, "charges_of_unlike_sites_e": {"Hf1": 0.65, "Hf2": 0.98, "W1": -0.87, "W2": -1.76}, "mean_basin_volumes_Å3": {"Hf": 18.5, "W": 23.3, "Se": 24.5}}, "structure": {"cell": {"a": 8.726, "c": 8.628}, "sites": [["Hf", "6h", 0.5441, 0.0882, 0.25], ["Hf", "12k", 0.1932, 0.3864, 0.0481], ["W", "2a", 0, 0, 0], ["W", "6h", 0.8901, 0.7802, 0.25], ["Se", "2c", "1/3", "2/3", 0.25]], "relaxed_in": "r²SCAN", "starting_structure": "a calculated one from the Materials Project"}, "ground_state": {"method": "r²SCAN", "program": "our DFT code", "energy_above_hull_meV_per_atom": 6, "magnetic_order": "none"}, "run_times": {"this_property": ["Our DFT code, r²SCAN single point with Bader charges (28 atoms, 6×6×6 k-mesh): 1.7 min on 16 vCPUs (AMD EPYC)."]}}